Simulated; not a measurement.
{"series": "Ions by the loss of O from MO2(OH), in the gas", "what_changes": "the central atom, M", "about": "These values are gathered from the members' own records, and the series may have further members that aren't given here. A pair of members is compared in the methods that have both. The methods disagree on it if two put it in opposite orders, each by more than any stated margin, and it's otherwise too close to tell if one is within that margin. Signs are counted likewise. A percentage is null where the mean size is within the margin. Agreement between methods doesn't show that they're right.", "quantities": [{"quantity": "the threshold at 0 K of dissociative attachment, with the electron on what is lost, in eV", "methods_and_checks": ["A threshold is the least energy that an electron has to bring for the parts at rest, with no barrier or resonance calculated, and a negative one means that the step gives out energy. Single points in PySCF, in a triple-zeta basis with diffuse functions (quadruple zeta for CCSD(T)), on ωB97X-D3(BJ) structures, with a shared spin–orbit shift and, unless the value is vertical, zero-point energy. A member may never have been made. Each ion has the lowest form that any start reached. Other isomers weren't searched for, and may lie lower. Thresholds of attachment aren't checked against measurements."], "members": [{"member": "e⁻ + VO2(OH) → VO(OH) + O⁻", "note": "ωB97M-V is 0.89 eV from CCSD(T) for this value, so the main value is unsure. CCSD(T) is unsure, since its triples move it by 1.24 eV for this value.", "ωB97M-V": 3.78, "PBE0-D3(BJ)": 3.98, "r²SCAN-D4": 4.8, "B2GP-PLYP-D3(BJ)": 4.95, "CCSD(T)": 4.67}, {"member": "e⁻ + NbO2(OH) → NbO(OH) + O⁻", "ωB97M-V": 5.22, "PBE0-D3(BJ)": 5.21, "r²SCAN-D4": 5.36, "B2GP-PLYP-D3(BJ)": 5.56, "CCSD(T)": 5.5}, {"member": "e⁻ + TaO2(OH) → TaO(OH) + O⁻", "note": "In ωB97M-V, TaO(OH) is a mixture of spins (⟨S²⟩ is 0.28, against 0.00 for a pure singlet), and no energy is corrected for that.", "ωB97M-V": 5.07, "PBE0-D3(BJ)": 5.19, "r²SCAN-D4": 5.34, "B2GP-PLYP-D3(BJ)": 5.43, "CCSD(T)": 5.2}, {"member": "e⁻ + CrO2(OH) → CrO(OH) + O⁻", "note": "ωB97M-V is 0.68 eV from CCSD(T) for this value, so the main value is unsure. CCSD(T) is unsure, since its triples move it by 1.16 eV for this value. Its own record has more doubts.", "ωB97M-V": 2.9, "PBE0-D3(BJ)": 3.02, "r²SCAN-D4": 3.77, "B2GP-PLYP-D3(BJ)": 2.35, "CCSD(T)": 3.58}, {"member": "e⁻ + MoO2(OH) → MoO(OH) + O⁻", "ωB97M-V": 4.68, "PBE0-D3(BJ)": 4.73, "r²SCAN-D4": 5.04, "B2GP-PLYP-D3(BJ)": 5.14, "CCSD(T)": 4.99}, {"member": "e⁻ + WO2(OH) → WO(OH) + O⁻", "ωB97M-V": 5.64, "PBE0-D3(BJ)": 5.67, "r²SCAN-D4": 5.93, "B2GP-PLYP-D3(BJ)": 6.02, "CCSD(T)": 5.81}, {"member": "e⁻ + ReO2(OH) → ReO(OH) + O⁻", "ωB97M-V": 5.28, "PBE0-D3(BJ)": 5.45, "r²SCAN-D4": 5.71, "B2GP-PLYP-D3(BJ)": 5.8, "CCSD(T)": 5.6}, {"member": "e⁻ + RuO2(OH) → RuO(OH) + O⁻", "note": "The methods disagree on the spin of RuO(OH): the quartet is lower in r²SCAN-D4, by up to 0.03 eV. The relaxed RuO(OH) is taken as the doublet in every method. ωB97M-V is 0.57 eV from CCSD(T) for this value, so the main value is unsure. Its own record has more doubts.", "ωB97M-V": 2.9, "PBE0-D3(BJ)": 3.3, "r²SCAN-D4": 3.9, "B2GP-PLYP-D3(BJ)": 3.69, "CCSD(T)": 3.47}, {"member": "e⁻ + IrO2(OH) → IrO(OH) + O⁻", "ωB97M-V": 2.82, "PBE0-D3(BJ)": 3.14, "r²SCAN-D4": 3.51, "B2GP-PLYP-D3(BJ)": 3.37, "CCSD(T)": 3.13}, {"member": "e⁻ + PO2(OH) → PO(OH) + O⁻", "ωB97M-V": 3.38, "PBE0-D3(BJ)": 3.55, "r²SCAN-D4": 3.63, "B2GP-PLYP-D3(BJ)": 3.51, "CCSD(T)": 3.52}, {"member": "e⁻ + AsO2(OH) → AsO(OH) + O⁻", "ωB97M-V": 1.24, "PBE0-D3(BJ)": 1.44, "r²SCAN-D4": 1.51, "B2GP-PLYP-D3(BJ)": 1.43, "CCSD(T)": 1.57}, {"member": "e⁻ + SbO2(OH) → SbO(OH) + O⁻", "ωB97M-V": 0.59, "PBE0-D3(BJ)": 0.75, "r²SCAN-D4": 0.86, "B2GP-PLYP-D3(BJ)": 0.79, "CCSD(T)": 0.93}, {"member": "e⁻ + SO2(OH) → SO(OH) + O⁻", "ωB97M-V": 2.24, "PBE0-D3(BJ)": 2.43, "r²SCAN-D4": 2.53, "B2GP-PLYP-D3(BJ)": 2.31, "CCSD(T)": 2.36}, {"member": "e⁻ + SeO2(OH) → SeO(OH) + O⁻", "ωB97M-V": 0.96, "PBE0-D3(BJ)": 1.16, "r²SCAN-D4": 1.29, "B2GP-PLYP-D3(BJ)": 1.06, "CCSD(T)": 1.18}, {"member": "e⁻ + TeO2(OH) → TeO(OH) + O⁻", "ωB97M-V": 1.03, "PBE0-D3(BJ)": 1.13, "r²SCAN-D4": 1.2, "B2GP-PLYP-D3(BJ)": 1.02, "CCSD(T)": 1.15}], "agreement": {"margin": 0.05, "all methods": {"on_each_member's_sign": {"agree": 15, "disagree": 0}, "on_each_pair's_order": {"agree": 98, "disagree": 5, "too_close_to_tell": 2}}, "PBE0-D3(BJ) against ωB97M-V": {"on_each_member's_sign": {"agree": 15, "disagree": 0}, "on_each_pair's_order": {"agree": 101, "disagree": 1, "too_close_to_tell": 3}, "mean_difference": 0.161, "mean_absolute_difference_as_percent_of_the_mean_size": 5.1, "mean_absolute_difference_in_changes_between_members_as_percent_of_their_mean_size": 5.7}, "r²SCAN-D4 against ωB97M-V": {"on_each_member's_sign": {"agree": 15, "disagree": 0}, "on_each_pair's_order": {"agree": 100, "disagree": 3, "too_close_to_tell": 2}, "mean_difference": 0.443, "mean_absolute_difference_as_percent_of_the_mean_size": 13.9, "mean_absolute_difference_in_changes_between_members_as_percent_of_their_mean_size": 15.5}, "B2GP-PLYP-D3(BJ) against ωB97M-V": {"on_each_member's_sign": {"agree": 15, "disagree": 0}, "on_each_pair's_order": {"agree": 100, "disagree": 2, "too_close_to_tell": 3}, "mean_difference": 0.313, "mean_absolute_difference_as_percent_of_the_mean_size": 12.2, "mean_absolute_difference_in_changes_between_members_as_percent_of_their_mean_size": 20.9}, "CCSD(T) against ωB97M-V": {"on_each_member's_sign": {"agree": 15, "disagree": 0}, "on_each_pair's_order": {"agree": 101, "disagree": 1, "too_close_to_tell": 3}, "mean_difference": 0.329, "mean_absolute_difference_as_percent_of_the_mean_size": 10.3, "mean_absolute_difference_in_changes_between_members_as_percent_of_their_mean_size": 11.6}}}, {"quantity": "the threshold at 0 K of dissociative ionisation, in eV", "methods_and_checks": ["A threshold is the least energy that an electron has to bring for the parts at rest, with no barrier or resonance calculated, and a negative one means that the step gives out energy. Single points in PySCF, in a triple-zeta basis with diffuse functions (quadruple zeta for CCSD(T)), on ωB97X-D3(BJ) structures, with a shared spin–orbit shift and, unless the value is vertical, zero-point energy. A member may never have been made. Each ion has the lowest form that any start reached. Other isomers weren't searched for, and may lie lower. The check that follows covers only the members that are marked as within it. On 16 measured thresholds of dissociative ionisation (of halomethanes, three hydrides and three carbonyls), ωB97M-V is off by a mean of 0.25 eV (2.1%), which passes the limit of 3% that was set beforehand, as do its trends."], "members": [{"member": "e⁻ + VO2(OH) → VO(OH)⁺ + O + 2 e⁻", "note": "ωB97M-V is 0.57 eV from CCSD(T) for this value, so the main value is unsure. CCSD(T) is unsure, since its triples move it by 0.98 eV for this value. Its own record has more doubts.", "ωB97M-V": 13.42, "PBE0-D3(BJ)": 13.47, "r²SCAN-D4": 14.03, "B2GP-PLYP-D3(BJ)": 14.13, "CCSD(T)": 13.99}, {"member": "e⁻ + NbO2(OH) → NbO(OH)⁺ + O + 2 e⁻", "ωB97M-V": 13.98, "PBE0-D3(BJ)": 13.93, "r²SCAN-D4": 14.17, "B2GP-PLYP-D3(BJ)": 14.14, "CCSD(T)": 14.15}, {"member": "e⁻ + TaO2(OH) → TaO(OH)⁺ + O + 2 e⁻", "ωB97M-V": 14.19, "PBE0-D3(BJ)": 14.06, "r²SCAN-D4": 14.29, "B2GP-PLYP-D3(BJ)": 14.24, "CCSD(T)": 14.22}, {"member": "e⁻ + CrO2(OH) → CrO(OH)⁺ + O + 2 e⁻", "note": "ωB97M-V is 0.52 eV from CCSD(T) for this value, so the main value is unsure. CCSD(T) is unsure, since its triples move it by 1.01 eV for this value. Its own record has more doubts.", "ωB97M-V": 13.12, "PBE0-D3(BJ)": 13.15, "r²SCAN-D4": 13.98, "B2GP-PLYP-D3(BJ)": 12.32, "CCSD(T)": 13.64}, {"member": "e⁻ + MoO2(OH) → MoO(OH)⁺ + O + 2 e⁻", "note": "ωB97M-V is 0.38 eV from CCSD(T) for this value, so the main value is unsure. CCSD(T) is unsure, since its triples move it by 0.64 eV for this value.", "ωB97M-V": 14.01, "PBE0-D3(BJ)": 14.08, "r²SCAN-D4": 14.6, "B2GP-PLYP-D3(BJ)": 14.38, "CCSD(T)": 14.38}, {"member": "e⁻ + WO2(OH) → WO(OH)⁺ + O + 2 e⁻", "ωB97M-V": 15.19, "PBE0-D3(BJ)": 15.14, "r²SCAN-D4": 15.44, "B2GP-PLYP-D3(BJ)": 15.34, "CCSD(T)": 15.3}, {"member": "e⁻ + ReO2(OH) → ReO(OH)⁺ + O + 2 e⁻", "note": "CCSD(T) is unsure, since its triples move it by 0.64 eV for this value.", "ωB97M-V": 15.31, "PBE0-D3(BJ)": 15.13, "r²SCAN-D4": 15.46, "B2GP-PLYP-D3(BJ)": 15.58, "CCSD(T)": 15.38}, {"member": "e⁻ + RuO2(OH) → RuO(OH)⁺ + O + 2 e⁻", "note": "ωB97M-V is 0.48 eV from CCSD(T) for this value, so the main value is unsure. CCSD(T) is unsure, since its triples move it by 0.66 eV for this value.", "ωB97M-V": 12.75, "PBE0-D3(BJ)": 13.08, "r²SCAN-D4": 13.84, "B2GP-PLYP-D3(BJ)": 13.27, "CCSD(T)": 13.23}, {"member": "e⁻ + IrO2(OH) → IrO(OH)⁺ + O + 2 e⁻", "note": "CCSD(T) is unsure, since its triples move it by 0.65 eV for this value.", "ωB97M-V": 13.95, "PBE0-D3(BJ)": 14.13, "r²SCAN-D4": 14.66, "B2GP-PLYP-D3(BJ)": 14.43, "CCSD(T)": 14.27}, {"member": "e⁻ + PO2(OH) → PO(OH)⁺ + O + 2 e⁻", "ωB97M-V": 15.82, "PBE0-D3(BJ)": 15.72, "r²SCAN-D4": 15.77, "B2GP-PLYP-D3(BJ)": 15.81, "CCSD(T)": 15.9}, {"member": "e⁻ + AsO2(OH) → AsO(OH)⁺ + O + 2 e⁻", "note": "ωB97M-V is 0.45 eV from CCSD(T) for this value, so the main value is unsure.", "ωB97M-V": 13.19, "PBE0-D3(BJ)": 13.22, "r²SCAN-D4": 13.43, "B2GP-PLYP-D3(BJ)": 13.47, "CCSD(T)": 13.64}, {"member": "e⁻ + SbO2(OH) → SbO(OH)⁺ + O + 2 e⁻", "note": "ωB97M-V is 0.47 eV from CCSD(T) for this value, so the main value is unsure.", "ωB97M-V": 11.76, "PBE0-D3(BJ)": 11.75, "r²SCAN-D4": 12.03, "B2GP-PLYP-D3(BJ)": 12.07, "CCSD(T)": 12.23}, {"member": "e⁻ + SO2(OH) → SO(OH)⁺ + O + 2 e⁻", "ωB97M-V": 12.46, "PBE0-D3(BJ)": 12.73, "r²SCAN-D4": 12.92, "B2GP-PLYP-D3(BJ)": 12.47, "CCSD(T)": 12.49}, {"member": "e⁻ + SeO2(OH) → SeO(OH)⁺ + O + 2 e⁻", "ωB97M-V": 11.47, "PBE0-D3(BJ)": 11.65, "r²SCAN-D4": 11.84, "B2GP-PLYP-D3(BJ)": 11.37, "CCSD(T)": 11.48}, {"member": "e⁻ + TeO2(OH) → TeO(OH)⁺ + O + 2 e⁻", "ωB97M-V": 11.28, "PBE0-D3(BJ)": 11.32, "r²SCAN-D4": 11.45, "B2GP-PLYP-D3(BJ)": 11.0, "CCSD(T)": 11.14}], "agreement": {"margin": 0.05, "all methods": {"on_each_member's_sign": {"agree": 15, "disagree": 0}, "on_each_pair's_order": {"agree": 93, "disagree": 7, "too_close_to_tell": 5}}, "PBE0-D3(BJ) against ωB97M-V": {"on_each_member's_sign": {"agree": 15, "disagree": 0}, "on_each_pair's_order": {"agree": 99, "disagree": 1, "too_close_to_tell": 5}, "mean_difference": 0.044, "mean_absolute_difference_as_percent_of_the_mean_size": 0.8, "mean_absolute_difference_in_changes_between_members_as_percent_of_their_mean_size": 10.3}, "r²SCAN-D4 against ωB97M-V": {"on_each_member's_sign": {"agree": 15, "disagree": 0}, "on_each_pair's_order": {"agree": 96, "disagree": 5, "too_close_to_tell": 4}, "mean_difference": 0.401, "mean_absolute_difference_as_percent_of_the_mean_size": 3.0, "mean_absolute_difference_in_changes_between_members_as_percent_of_their_mean_size": 22.1}, "B2GP-PLYP-D3(BJ) against ωB97M-V": {"on_each_member's_sign": {"agree": 15, "disagree": 0}, "on_each_pair's_order": {"agree": 97, "disagree": 4, "too_close_to_tell": 4}, "mean_difference": 0.141, "mean_absolute_difference_as_percent_of_the_mean_size": 2.2, "mean_absolute_difference_in_changes_between_members_as_percent_of_their_mean_size": 25.0}, "CCSD(T) against ωB97M-V": {"on_each_member's_sign": {"agree": 15, "disagree": 0}, "on_each_pair's_order": {"agree": 100, "disagree": 1, "too_close_to_tell": 4}, "mean_difference": 0.236, "mean_absolute_difference_as_percent_of_the_mean_size": 1.9, "mean_absolute_difference_in_changes_between_members_as_percent_of_their_mean_size": 16.4}}}, {"quantity": "the threshold at 0 K of dissociative attachment, with the electron on what remains, in eV", "methods_and_checks": ["A threshold is the least energy that an electron has to bring for the parts at rest, with no barrier or resonance calculated, and a negative one means that the step gives out energy. Single points in PySCF, in a triple-zeta basis with diffuse functions (quadruple zeta for CCSD(T)), on ωB97X-D3(BJ) structures, with a shared spin–orbit shift and, unless the value is vertical, zero-point energy. A member may never have been made. Each ion has the lowest form that any start reached. Other isomers weren't searched for, and may lie lower. Thresholds of attachment aren't checked against measurements."], "members": [{"member": "e⁻ + VO2(OH) → VO(OH)⁻ + O", "note": "ωB97M-V is 0.69 eV from CCSD(T) for this value, so the main value is unsure. CCSD(T) is unsure, since its triples move it by 1.43 eV for this value.", "ωB97M-V": 4.04, "PBE0-D3(BJ)": 4.0, "r²SCAN-D4": 4.78, "B2GP-PLYP-D3(BJ)": 5.13, "CCSD(T)": 4.73}, {"member": "e⁻ + NbO2(OH) → NbO(OH)⁻ + O", "note": "CCSD(T) is unsure, since its triples move it by 0.62 eV for this value. The doublet of NbO(OH)⁻ lies too close to its quartet to be sure of its spin.", "ωB97M-V": 5.62, "PBE0-D3(BJ)": 5.48, "r²SCAN-D4": 5.79, "B2GP-PLYP-D3(BJ)": 5.94, "CCSD(T)": 5.77}, {"member": "e⁻ + TaO2(OH) → TaO(OH)⁻ + O", "ωB97M-V": 5.34, "PBE0-D3(BJ)": 5.42, "r²SCAN-D4": 5.69, "B2GP-PLYP-D3(BJ)": 5.61, "CCSD(T)": 5.39}, {"member": "e⁻ + CrO2(OH) → CrO(OH)⁻ + O", "note": "ωB97M-V is 0.75 eV from CCSD(T) for this value, so the main value is unsure. CCSD(T) is unsure, since its triples move it by 1.55 eV for this value. Its own record has more doubts.", "ωB97M-V": 3.18, "PBE0-D3(BJ)": 3.21, "r²SCAN-D4": 4.18, "B2GP-PLYP-D3(BJ)": 2.61, "CCSD(T)": 3.93}, {"member": "e⁻ + MoO2(OH) → MoO(OH)⁻ + O", "ωB97M-V": 5.08, "PBE0-D3(BJ)": 5.28, "r²SCAN-D4": 5.75, "B2GP-PLYP-D3(BJ)": 5.54, "CCSD(T)": 5.32}, {"member": "e⁻ + WO2(OH) → WO(OH)⁻ + O", "note": "The methods disagree on the spin of WO(OH)⁻: the singlet is lower in r²SCAN-D4, by up to 0.05 eV. The relaxed WO(OH)⁻ is taken as the triplet in every method.", "ωB97M-V": 5.57, "PBE0-D3(BJ)": 5.79, "r²SCAN-D4": 6.31, "B2GP-PLYP-D3(BJ)": 5.96, "CCSD(T)": 5.73}, {"member": "e⁻ + ReO2(OH) → ReO(OH)⁻ + O", "ωB97M-V": 5.06, "PBE0-D3(BJ)": 5.19, "r²SCAN-D4": 5.61, "B2GP-PLYP-D3(BJ)": 5.43, "CCSD(T)": 5.19}, {"member": "e⁻ + RuO2(OH) → RuO(OH)⁻ + O", "note": "The methods disagree on the spin of RuO(OH)⁻: the quintet is lower in PBE0-D3(BJ), by up to 0.03 eV. The relaxed RuO(OH)⁻ is taken as the singlet in every method. The methods disagree on the spin of RuO(OH)⁻: the triplet is lower in r²SCAN-D4, by up to 0.08 eV. The relaxed RuO(OH)⁻ is taken as the singlet in every method. Its own record has more doubts.", "ωB97M-V": 2.82, "PBE0-D3(BJ)": 3.17, "r²SCAN-D4": 3.82, "B2GP-PLYP-D3(BJ)": 3.43, "CCSD(T)": 3.09}, {"member": "e⁻ + IrO2(OH) → IrO(OH)⁻ + O", "note": "CCSD(T) is unsure, since its triples move it by 0.79 eV for this value.", "ωB97M-V": 2.33, "PBE0-D3(BJ)": 2.55, "r²SCAN-D4": 3.1, "B2GP-PLYP-D3(BJ)": 2.95, "CCSD(T)": 2.64}, {"member": "e⁻ + PO2(OH) → PO(OH)⁻ + O", "ωB97M-V": 4.61, "PBE0-D3(BJ)": 4.48, "r²SCAN-D4": 4.65, "B2GP-PLYP-D3(BJ)": 4.59, "CCSD(T)": 4.64}, {"member": "e⁻ + AsO2(OH) → AsO(OH)⁻ + O", "ωB97M-V": 1.81, "PBE0-D3(BJ)": 1.82, "r²SCAN-D4": 2.01, "B2GP-PLYP-D3(BJ)": 1.94, "CCSD(T)": 2.1}, {"member": "e⁻ + SbO2(OH) → SbO(OH)⁻ + O", "ωB97M-V": 0.72, "PBE0-D3(BJ)": 0.75, "r²SCAN-D4": 0.98, "B2GP-PLYP-D3(BJ)": 0.93, "CCSD(T)": 1.05}, {"member": "e⁻ + SO2(OH) → SO(OH)⁻ + O", "ωB97M-V": 2.7, "PBE0-D3(BJ)": 2.9, "r²SCAN-D4": 3.16, "B2GP-PLYP-D3(BJ)": 2.71, "CCSD(T)": 2.69}, {"member": "e⁻ + SeO2(OH) → SeO(OH)⁻ + O", "ωB97M-V": 1.01, "PBE0-D3(BJ)": 1.2, "r²SCAN-D4": 1.5, "B2GP-PLYP-D3(BJ)": 1.03, "CCSD(T)": 1.09}, {"member": "e⁻ + TeO2(OH) → TeO(OH)⁻ + O", "ωB97M-V": 0.82, "PBE0-D3(BJ)": 0.92, "r²SCAN-D4": 1.18, "B2GP-PLYP-D3(BJ)": 0.76, "CCSD(T)": 0.84}], "agreement": {"margin": 0.05, "all methods": {"on_each_member's_sign": {"agree": 15, "disagree": 0}, "on_each_pair's_order": {"agree": 94, "disagree": 7, "too_close_to_tell": 4}}, "PBE0-D3(BJ) against ωB97M-V": {"on_each_member's_sign": {"agree": 15, "disagree": 0}, "on_each_pair's_order": {"agree": 102, "disagree": 0, "too_close_to_tell": 3}, "mean_difference": 0.0967, "mean_absolute_difference_as_percent_of_the_mean_size": 4.1, "mean_absolute_difference_in_changes_between_members_as_percent_of_their_mean_size": 7.6}, "r²SCAN-D4 against ωB97M-V": {"on_each_member's_sign": {"agree": 15, "disagree": 0}, "on_each_pair's_order": {"agree": 100, "disagree": 2, "too_close_to_tell": 3}, "mean_difference": 0.52, "mean_absolute_difference_as_percent_of_the_mean_size": 15.4, "mean_absolute_difference_in_changes_between_members_as_percent_of_their_mean_size": 16.6}, "B2GP-PLYP-D3(BJ) against ωB97M-V": {"on_each_member's_sign": {"agree": 15, "disagree": 0}, "on_each_pair's_order": {"agree": 97, "disagree": 6, "too_close_to_tell": 2}, "mean_difference": 0.257, "mean_absolute_difference_as_percent_of_the_mean_size": 10.2, "mean_absolute_difference_in_changes_between_members_as_percent_of_their_mean_size": 20.2}, "CCSD(T) against ωB97M-V": {"on_each_member's_sign": {"agree": 15, "disagree": 0}, "on_each_pair's_order": {"agree": 99, "disagree": 2, "too_close_to_tell": 4}, "mean_difference": 0.233, "mean_absolute_difference_as_percent_of_the_mean_size": 6.9, "mean_absolute_difference_in_changes_between_members_as_percent_of_their_mean_size": 11.6}}}]}